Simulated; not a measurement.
{"formula": "Ca3Ir", "space_group": "Pnma", "property": "Bader charges", "method": {"name": "r²SCAN, with Bader's analysis of the density", "program": "our DFT code", "known_error": "In our tests on over 100 crystals, our DFT code's and VASP's mean charges of an element differed by 0.01 e in the median, and by about 0.3 e at most, in perchlorates, where our DFT code's match a calculation with all the electrons."}, "notes": ["A Bader charge is not an oxidation state: in a salt it's usually smaller, and in an alloy it also counts how the atoms share the space.", "Our own script averages the atoms' charges, and gives any maximum of the density on a bond between two like atoms of a non-metal or metalloid to those atoms.", "Electrons between the atoms, as in an electride, count as an atom's unless the density has a maximum there.", "The values leave out spin–orbit coupling."], "structure": {"cell": {"a": 7.757, "b": 9.252, "c": 6.412}, "sites": [["Ca", "4c", 0.0426, 0.25, 0.1384], ["Ca", "8d", 0.166, 0.0667, 0.6573], ["Ir", "4c", 0.3733, 0.25, 0.9564]], "relaxed_in": "r²SCAN", "starting_structure": "a calculated one from the Alexandria database"}, "values": {"mean_charges_e": {"Ca": 1.13, "Ir": -3.39}, "mean_basin_volumes_Å3": {"Ca": 18.7, "Ir": 58.9}}, "ground_state": {"method": "r²SCAN", "program": "our DFT code", "energy_above_hull_meV_per_atom": 0, "magnetic_order": "none"}, "run_times": {"this_property": ["Our DFT code, r²SCAN single point with Bader charges (16 atoms, 200 k-points): 16 s on 16 vCPUs (AMD EPYC)."]}}